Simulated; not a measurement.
{"conductor": "PdSi (MnP type)", "space_group": "Pnma (62)", "shape": "a free-standing (100) film with both faces ending in Si that, as cut, lies 0.97 Å above the next layer, of Pd", "atoms_in_the_bare_cut's_repeat": "Pd8Si8", "nominal_thickness_nm_at_r²SCAN's_lattice": 1.12, "series": ["The (100) films of PdSi (MnP type) with both faces ending in Si that, as cut, lies 0.97 Å above the next layer, of Pd", "Conductors' bare films of about 1.15 nm in thickness"], "about": "The ballistic conductance counts the channels that are open along the current, with the atoms at rest. It's the most that this perfect periodic structure could pass, with ideal contacts, and isn't a resistivity: a real line conducts far less once it's longer than a mean free path, and roughness can scatter its surface's states most.", "method": "Plane-wave PAW DFT in VASP, in r²SCAN, PBEsol, RPBE and PBEsol+SOC, at 450 eV, with the datasets Si and Pd, about 15 Å of vacuum and no dipole correction. The structure is r²SCAN's, and in PBEsol and RPBE it's scaled evenly to that method's own bulk volume, without being relaxed again. PBEsol+SOC adds spin–orbit coupling to PBEsol's converged potential, without further self-consistency. The self-consistent run, which gives the work function, has a Gaussian smearing of 0.06 eV, and k-points that span 60 Å or more. In its fixed potential we took the bands and their slopes at 864 k-points in r²SCAN, on a mesh that is 3 times as fine near the Fermi level. Our own script then continued each level linearly across its cell of that mesh, found the chemical potential at 300 K, and averaged the number of open channels over the electrons' energies. The bulk's values are calculated likewise, along the same direction. The nominal thickness is that of a layer that holds the conductor's atoms at the bulk's mean volume for an atom. The excess energy is at 0 K, over as much of the bulk crystal as its atoms make. 1 fΩ m² is 10⁻¹⁵ Ω m², and one quantum is 77.5 µS.", "structure_found_by": "It's a flat cut through the crystal. It keeps r²SCAN's bulk lattice along its plane, in the shortest repeat. PBEsol relaxed all its atoms, both as cut and from a shaken start with no symmetry. The shaken one ended no lower, to within 6 meV, so r²SCAN then relaxed the other. Longer repeats and other packings weren't searched, so it needn't be the lowest form, and a real film might reconstruct or break up. r²SCAN's relaxation has 0.1 eV of smearing, and k-points that span 40 Å or more. With those it also tried a start with parallel moments and one with mixed signs. No moment of 0.1 μB stayed that lowers the cell by 3 meV, so the final runs start with no spin.", "tests": "Our sums gave free electrons' exact conductance within 1% in one, two and three dimensions, but they can miscount at a node or a small gap, usually upwards, unless the mesh there is very fine. Several metals' bulk conductances are within about 1% of those that a second code, our DFT code, gave by another method, and CoSi's and CuAl2's within 3%. A finer mesh moved most tested bulks' by at most about 1%. In seven films, of Cu, Ru, Mo, NiAl, MoP, CoSi and NbAs, a cutoff of 600 eV, 5 Å more vacuum, denser k-points or a finer mesh for the bands moved r²SCAN's conductance by at most 1.1%, its excess energy by 0.4% and its work function by 0.03 eV (0.7%). ", "lab_check": "The conductance hasn't been checked against measurements. The work functions missed our check, on 24 clean faces of ten elements, in films of 1.5 nm or more, against Derry, Kern and Worth's recommended values (as arXiv:1902.07811 quotes them). On average r²SCAN's were 0.28 eV (5.9%) off, PBEsol's 0.20 eV (4.2%) and RPBE's 0.41 eV (8.7%), mostly too low, where our mark was 5%. Their changes between faces were 38 to 43% off, against a mark of 35%, though about 89% had the right sign.", "results": {"r²SCAN": {"ballistic_conductance_along": {"[010]": {"in_quanta_of_2e2_over_h_per_nm_of_width": 6.04, "per_area_of_the_cross_section_per_fOhm_m2": 0.418, "the_bulk's_per_fOhm_m2": 0.491, "over_the_bulk's": 0.851, "quanta_with_the_chemical_potential_shifted_by_eV": {"-0.2": 6.67, "-0.1": 6.47, "+0.1": 5.7, "+0.2": 5.27}, "conductivity_over_the_bulk's_if_all_states_had_one_lifetime": 0.618}, "[001]": {"in_quanta_of_2e2_over_h_per_nm_of_width": 5.3, "per_area_of_the_cross_section_per_fOhm_m2": 0.367, "the_bulk's_per_fOhm_m2": 0.457, "over_the_bulk's": 0.804, "quanta_with_the_chemical_potential_shifted_by_eV": {"-0.2": 3.52, "-0.1": 4.44, "+0.1": 6.33, "+0.2": 6.62}, "conductivity_over_the_bulk's_if_all_states_had_one_lifetime": 0.41}}, "density_of_states_at_the_chemical_potential_per_eV_and_atom_of_the_conductor": 0.336, "the_bulk's_density_of_states": 0.25, "work_function_eV": 4.89, "excess_energy_eV_per_atom": 0.273, "excess_energy_per_nominal_surface_J_m2": 1.65}, "PBEsol": {"lengths_scaled_by": 0.9943, "ballistic_conductance_along": {"[010]": {"in_quanta_of_2e2_over_h_per_nm_of_width": 6.08, "per_area_of_the_cross_section_per_fOhm_m2": 0.424, "the_bulk's_per_fOhm_m2": 0.499, "over_the_bulk's": 0.85, "quanta_with_the_chemical_potential_shifted_by_eV": {"-0.2": 6.89, "-0.1": 6.51, "+0.1": 5.8, "+0.2": 5.35}, "conductivity_over_the_bulk's_if_all_states_had_one_lifetime": 0.63}, "[001]": {"in_quanta_of_2e2_over_h_per_nm_of_width": 5.26, "per_area_of_the_cross_section_per_fOhm_m2": 0.367, "the_bulk's_per_fOhm_m2": 0.463, "over_the_bulk's": 0.791, "quanta_with_the_chemical_potential_shifted_by_eV": {"-0.2": 3.63, "-0.1": 4.48, "+0.1": 6.25, "+0.2": 6.67}, "conductivity_over_the_bulk's_if_all_states_had_one_lifetime": 0.416}}, "density_of_states_at_the_chemical_potential_per_eV_and_atom_of_the_conductor": 0.335, "the_bulk's_density_of_states": 0.26, "work_function_eV": 4.9, "excess_energy_eV_per_atom": 0.295, "excess_energy_per_nominal_surface_J_m2": 1.8}, "RPBE": {"lengths_scaled_by": 1.0116, "ballistic_conductance_along": {"[010]": {"in_quanta_of_2e2_over_h_per_nm_of_width": 5.92, "per_area_of_the_cross_section_per_fOhm_m2": 0.405, "the_bulk's_per_fOhm_m2": 0.486, "over_the_bulk's": 0.835, "quanta_with_the_chemical_potential_shifted_by_eV": {"-0.2": 6.67, "-0.1": 6.45, "+0.1": 5.31, "+0.2": 5.0}, "conductivity_over_the_bulk's_if_all_states_had_one_lifetime": 0.587}, "[001]": {"in_quanta_of_2e2_over_h_per_nm_of_width": 5.23, "per_area_of_the_cross_section_per_fOhm_m2": 0.359, "the_bulk's_per_fOhm_m2": 0.442, "over_the_bulk's": 0.812, "quanta_with_the_chemical_potential_shifted_by_eV": {"-0.2": 3.44, "-0.1": 4.37, "+0.1": 6.2, "+0.2": 6.11}, "conductivity_over_the_bulk's_if_all_states_had_one_lifetime": 0.41}}, "density_of_states_at_the_chemical_potential_per_eV_and_atom_of_the_conductor": 0.378, "the_bulk's_density_of_states": 0.273, "work_function_eV": 4.71, "excess_energy_eV_per_atom": 0.22, "excess_energy_per_nominal_surface_J_m2": 1.3}, "PBEsol+SOC": {"lengths_scaled_by": 0.9943, "ballistic_conductance_along": {"[010]": {"in_quanta_of_2e2_over_h_per_nm_of_width": 6.05, "per_area_of_the_cross_section_per_fOhm_m2": 0.421, "the_bulk's_per_fOhm_m2": 0.492, "over_the_bulk's": 0.856, "quanta_with_the_chemical_potential_shifted_by_eV": {"-0.2": 6.86, "-0.1": 6.49, "+0.1": 5.66, "+0.2": 5.26}, "conductivity_over_the_bulk's_if_all_states_had_one_lifetime": 0.627}, "[001]": {"in_quanta_of_2e2_over_h_per_nm_of_width": 4.98, "per_area_of_the_cross_section_per_fOhm_m2": 0.347, "the_bulk's_per_fOhm_m2": 0.462, "over_the_bulk's": 0.751, "quanta_with_the_chemical_potential_shifted_by_eV": {"-0.2": 3.55, "-0.1": 4.39, "+0.1": 5.81, "+0.2": 6.31}, "conductivity_over_the_bulk's_if_all_states_had_one_lifetime": 0.38}}, "density_of_states_at_the_chemical_potential_per_eV_and_atom_of_the_conductor": 0.334, "the_bulk's_density_of_states": 0.261}}, "agreement_on_the_conductance_per_area": {"[010]": {"range_across_methods_as_percent_of_their_mean": 4, "it_is": "below the bulk's in every method"}, "[001]": {"range_across_methods_as_percent_of_their_mean": 6, "it_is": "below the bulk's in every method"}}, "inside_the_film": {"about": "In r²SCAN. The shares of the conductance along [010] weigh each state by its projections on the atoms' spheres, which favour d orbitals.", "layers": 16, "spacings_of_the_top_layers_in_the_bulk_and_here_A": [[0.967, 0.897], [0.033, 0.008], [0.967, 0.883]], "percent_of_the_conductance_by_layer_from_the_top": [["Si", 4.5], ["Pd", 11.9], ["Pd", 10.6], ["Si", 3.8], ["Si", 3.4], ["Pd", 6.0], ["Pd", 7.4], ["Si", 2.5], ["Si", 2.5], ["Pd", 7.4], ["Pd", 6.0], ["Si", 3.4], ["Si", 3.8], ["Pd", 10.6], ["Pd", 11.9], ["Si", 4.5]]}, "structure_in_r²SCAN": {"repeat_A": [[3.4497, 0.0, 0.0], [0.0, 6.1375, 0.0]], "currents'_directions": {"[010]": [1.0, 0.0, 0.0], "[001]": [0.0, 1.0, 0.0]}, "atoms_A": [["Si", 2.587, 6.578, 7.64], ["Pd", 2.587, 4.322, 8.536], ["Pd", 0.862, 8.003, 8.545], ["Si", 0.862, 5.669, 9.428], ["Si", 2.587, 8.777, 10.289], ["Pd", 2.587, 4.971, 11.315], ["Pd", 0.862, 7.286, 11.315], ["Si", 0.862, 3.493, 12.249], ["Si", 2.587, 6.562, 13.151], ["Pd", 2.587, 4.218, 14.085], ["Pd", 0.862, 8.04, 14.085], ["Si", 0.862, 5.708, 15.111], ["Si", 2.587, 8.738, 15.972], ["Pd", 2.587, 4.935, 16.855], ["Pd", 0.862, 7.391, 16.864], ["Si", 0.862, 3.509, 17.76]]}, "run_times": ["r²SCAN relaxation of a bulk crystal, in VASP, 2 runs (8 atoms): 133 to 293 s each on 16 vCPUs (AMD EPYC).", "r²SCAN bands of a bulk crystal, in VASP (8 atoms): 978 s on 32 vCPUs (AMD EPYC).", "PBEsol relaxation of a bulk crystal, in VASP, 2 runs (8 atoms): 43 to 218 s each on 16 vCPUs (Intel Xeon).", "PBEsol bands of a bulk crystal, in VASP (8 atoms): 445 s on 32 vCPUs (AMD EPYC).", "RPBE relaxation of a bulk crystal, in VASP, 2 runs (8 atoms): 90 to 262 s each on 16 vCPUs (AMD EPYC, Intel Xeon).", "RPBE bands of a bulk crystal, in VASP (8 atoms): 380 s on 32 vCPUs (AMD EPYC).", "PBEsol bands with spin–orbit coupling of a bulk crystal, in VASP (8 atoms): 1,431 s on 32 vCPUs (AMD EPYC).", "PBEsol relaxation of a film, in VASP, 2 runs (16 atoms): 290 to 724 s each on 16 vCPUs (Intel Xeon).", "r²SCAN relaxation of a film, in VASP (16 atoms): 892 s on 16 vCPUs (Intel Xeon).", "r²SCAN single point of a film, in VASP, 2 runs (16 atoms): 698 to 1,653 s each on 16 vCPUs (AMD EPYC).", "r²SCAN bands of a film, in VASP (16 atoms): 10,443 s on 16 vCPUs (AMD EPYC).", "r²SCAN single point of a bulk crystal, in VASP (8 atoms): 409 s on 16 vCPUs (AMD EPYC).", "PBEsol bands of a film, in VASP (16 atoms): 3,786 s on 16 vCPUs (Intel Xeon).", "PBEsol single point of a bulk crystal, in VASP (8 atoms): 132 s on 16 vCPUs (AMD EPYC).", "RPBE bands of a film, in VASP (16 atoms): 3,076 s on 16 vCPUs (AMD EPYC).", "RPBE single point of a bulk crystal, in VASP (8 atoms): 120 s on 16 vCPUs (AMD EPYC).", "PBEsol bands with spin–orbit coupling of a film, in VASP (16 atoms): 18,248 s on 16 vCPUs (AMD EPYC)."]}